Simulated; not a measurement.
{"formula": "K2Cu2HfTe4", "space_group": "C222", "property": "electric field gradients and quadrupole couplings", "method": {"name": "r²SCAN+rVV10", "program": "dft", "known_error": "In our tests on 74 crystals, 83 quadrupole couplings of various elements lay typically 10% from the measured ones, and within 25% four times in five, though small ones can be far off."}, "notes": ["The gradients are for atoms at rest. Vzz is the tensor's principal value of largest size. A coupling is the size of eQVzz/h, for the isotope's tabulated quadrupole moment Q (Stone, IAEA, INDC(NDS)-0833, 2021). A site's number counts its element's sites in the structure's order.", "Spin–orbit coupling is left out, which can move the gradients at and beside Hf and Te. In our tests it moved some heavy elements' by next to nothing, and Bi's in Bi₂Se₃ by over half.", "The remaining notes are on the crystal's structure and ground state.", "r²SCAN+rVV10 puts Cu's and Ag's filled d levels too high, so such a compound's gap is typically 0.6 to 1.1 eV too narrow, and can close."], "caution": "The crystal's structure or ground state is in some doubt; see the notes after the results.", "structure": {"cell": {"a": 6.094, "b": 14.404, "c": 6.093}, "sites": [["K", "4k", 0.25, 0.25, 0.2444], ["Cu", "2a", 0, 0, 0], ["Cu", "2c", 0.5, 0, 0.5], ["Hf", "2b", 0, 0.5, 0], ["Te", "8l", 0.241, 0.1064, 0.7408]], "relaxed_in": "r²SCAN+rVV10", "starting_structure": "a calculated one, made by putting other elements into a structure from the Materials Project or the Crystallography Open Database and relaxing it with the learned potential PET-OMat"}, "values": {"sites": {"K": {"Vzz_1e21_V_per_m2": -0.43, "asymmetry": 0.18, "isotope": "39K", "quadrupole_coupling_size_MHz": 0.632, "highest_NQR_line_MHz": 0.318}, "Cu1": {"Vzz_1e21_V_per_m2": 1.2, "asymmetry": 0.41, "Vzz_axis": "along b", "isotope": "63Cu", "quadrupole_coupling_size_MHz": 6.4, "highest_NQR_line_MHz": 3.28}, "Cu2": {"Vzz_1e21_V_per_m2": 1.21, "asymmetry": 0.4, "Vzz_axis": "along b", "isotope": "63Cu", "quadrupole_coupling_size_MHz": 6.45, "highest_NQR_line_MHz": 3.31}, "Hf": {"Vzz_1e21_V_per_m2": 5.8, "asymmetry": 0.01, "isotope": "177Hf", "quadrupole_coupling_size_MHz": 472, "highest_NQR_line_MHz": 101}, "Te": {"Vzz_1e21_V_per_m2": 16.1, "asymmetry": 0.79}}}, "ground_state": {"method": "r²SCAN+rVV10", "program": "dft", "energy_above_hull_meV_per_atom": 6, "magnetic_order": "none"}, "notes_on_the_results": {"notes": ["By Löwdin's projections, Cu1's d orbitals hold 9.81 electrons, and dxy + dx²−y² − (dxz + dyz)/2 − dz² is −0.01, with z along the axis of Vzz; Cu2's d orbitals hold 9.81 electrons, and dxy + dx²−y² − (dxz + dyz)/2 − dz² is −0.01, with z along the axis of Vzz. These counts move charge from anions to cations, so they compare only between sites with like neighbours, and to about 0.03 electron. A positive imbalance makes Vzz more positive, but uneven p orbitals, which aren't counted, often outweigh it.", "The remaining notes are on the crystal's structure and ground state.", "The crystal lies 6 meV per atom above another structure of this formula, one from Alexandria in space group C2/m."]}, "run_times": {"this_property": ["r²SCAN+rVV10 single point with electric field gradients (9 atoms, 144 k-points): 68 s on 4 vCPUs (Intel Xeon).", "r²SCAN+rVV10 single point (9 atoms, 144 k-points): 69 s on 4 vCPUs (Intel Xeon).", "Together these used 9.1 vCPU-minutes."]}}